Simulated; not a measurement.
{"formula": "As2Se3", "space_group": "P-3m1", "property": "band gap under pressure", "method": {"name": "r²SCAN+rVV10, from cells of slightly less and more volume with the shape and atoms relaxed, at 0 K", "program": "dft", "known_error": "In our tests of r²SCAN on nine mostly stiff crystals without moments, the gap's dE/d ln V was on average 1.0 eV from the measured one and its dE/dP 7 meV per GPa, though a soft crystal's error per GPa can be many times that."}, "notes": ["Its molecules, chains or layers are only weakly bound to one another, so the modulus, and any slope per GPa, is rough."], "caution": "The crystal's structure or ground state is in some doubt; see the notes after the results.", "values": {"gap_slope_with_pressure_meV_per_GPa": null, "gap_slope_with_log_volume_eV": null, "least_direct_gap_slope_with_log_volume_eV": 3.79, "hydrostatic_bulk_modulus_GPa": 36.0}, "measured": ["Measured on As2Se3 (amorphous): bulk modulus 14.37 GPa (298 K, adiabatic).", "Measured on As2Se3 (amorphous): bulk modulus 14 GPa (adiabatic).", "Measured on As2Se3 (amorphous): bulk modulus 14 GPa."], "structure": {"cell": {"a": 3.764, "c": 9.514}, "sites": [["As", "2d", "1/3", "2/3", 0.1845], ["Se", "1a", 0, 0, 0], ["Se", "2d", "1/3", "2/3", 0.6623]], "relaxed_in": "r²SCAN+rVV10", "starting_structure": "a calculated one from the Alexandria database"}, "ground_state": {"method": "r²SCAN+rVV10", "program": "dft", "energy_above_hull_meV_per_atom": 39, "band_gap_eV": 0.66, "magnetic_order": "none"}, "notes_on_the_results": {"notes": ["With 2% less and more volume (steps of 0.02 in ln V), and the shape and atoms relaxed, the pressure changes by +0.80 and −0.64 GPa, which is a bulk modulus of 36.0 GPa. Each 1% of volume changes a by 0.18% and c by 0.65%.", "The r²SCAN+rVV10 gap changes by −75 meV when squeezed and by +5 meV when stretched. Those make no single slope, as the top of the valence bands moves to another k-point when squeezed. The squeezed side alone gives a dE/d ln V of 3.74 eV and the stretched side 0.26, and neither counts as a result.", "The least direct gap changes by −78 meV when squeezed and by +74 meV when stretched, so its dE/d ln V is 3.79 eV and its dE/dP is −105.4 meV per GPa.", "The remaining notes are on the crystal's structure and ground state.", "The crystal lies 39 meV per atom above another structure of this formula, a measured one (COD 9011471) in space group P2_1/c.", "At its size, the gap in r²SCAN+rVV10 is typically 20 to 40% too narrow, by our tests, and can be under half the real one."]}, "run_times": {"this_property": ["r²SCAN+rVV10 relaxation in a fixed cell, 5 runs (5 atoms, 400 k-points): from 6 s (1 step) to 20 s (4 steps) on 4 vCPUs (AMD EPYC), summing to 79 s.", "r²SCAN+rVV10 relaxation in a fixed cell, 2 runs (5 atoms, 400 k-points, 1 step): 6 s each on 16 vCPUs (AMD EPYC).", "r²SCAN+rVV10 single point with band energies, 3 runs (5 atoms, 243 k-points): from 6 s (bands at 50 k-points) to 9 s (bands at 49 k-points) on 4 vCPUs (AMD EPYC), summing to 22 s.", "Together these used 9.9 vCPU-minutes."]}}